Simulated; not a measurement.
{"formula": "GeO", "space_group": "Imm2", "property": "effective masses", "method": {"name": "r²SCAN+rVV10 without spin–orbit coupling or phonons, as the bare bands' conductivity masses, averaged over each edge's carriers at 300 K", "program": "The DFT code and BoltzTraP2 26.3.1", "known_error": "In our tests against HSE06 with spin–orbit coupling, r²SCAN's mean masses were 8% off for the electrons of 12 semiconductors and 13% off for the holes of nine, which were mostly too light."}, "notes": ["The layers lie in the ac plane.", "A carrier's mass is the harmonic mean over directions.", "The distance to the next band is the least at one k-point, among the states within 0.1 eV of the edge.", "Coordinates of k are in the reciprocal axes of the conventional cell.", "The remaining notes are on the crystal's structure and ground state.", "The gap in r²SCAN+rVV10 is typically 20 to 30% too narrow, by our tests."], "caution": "The crystal's structure or ground state is in some doubt; see the notes after the results.", "structure": {"cell": {"a": 2.956, "b": 12.973, "c": 4.137}, "sites": [["Ge", "4d", 0, 0.1606, 0], ["O", "4d", 0, 0.2887, 0.244]], "relaxed_in": "r²SCAN+rVV10", "starting_structure": "a calculated one from the Alexandria database"}, "values": {"electron_mass_mₑ": 0.8, "electron_masses_by_direction_mₑ": {"along a": 0.36, "along b": 1.9, "along c": 2.1}, "electron_mass_within_layers_mₑ": 0.62, "electron_density_of_states_mass_mₑ": 1.8, "effective_density_of_conduction_states_at_300_K_per_cm3": 5.9e+19, "conduction_bottom_at": "near k = (0.47, 0.04, 0.01)", "distance_to_the_next_conduction_band_eV": 0.47, "hole_mass_mₑ": 1.3, "hole_masses_by_direction_mₑ": {"along b": 0.63, "along c": 2.0, "along a": 4.5}, "hole_mass_within_layers_mₑ": 2.8, "hole_density_of_states_mass_mₑ": 3.0, "effective_density_of_valence_states_at_300_K_per_cm3": 1.3e+20, "valence_top_at": "near k = (0.28, 0, 0)", "distance_to_the_next_valence_band_eV": 1.24}, "ground_state": {"method": "r²SCAN+rVV10", "program": "dft", "energy_above_hull_meV_per_atom": 265, "magnetic_order": "none"}, "notes_on_the_results": {"notes": ["The remaining notes are on the crystal's structure and ground state.", "Another structure of this formula, one built by analogy with a form of PbO, in space group Pca2_1, lies 95 meV per atom below the crystal."]}, "run_times": {"this_property": ["r²SCAN+rVV10 single point with band energies, 6 runs (4 atoms, 120 k-points): from 4 s (bands at 1 k-point) to 11 s (bands at 320 k-points) on 4 vCPUs (AMD EPYC), summing to 50 s.", "BoltzTraP2, band interpolation and Boltzmann transport (4 atoms, 2 bands, 641 irreducible k-points): 8 s on 4 vCPUs (Intel Xeon).", "Together these used 3.9 vCPU-minutes."]}}